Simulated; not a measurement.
{"formula": "BaSrIn2Sn2", "space_group": "P6_3/mmc", "property": "relaxed structure and formation energy", "method": {"name": "r²SCAN", "program": "dft", "known_error": "On alloys and other crystals with few anions or none in our tests, it missed measured formation enthalpies by 0.05 eV per atom and volumes by 1.5% on average. Its competing phases and elements may have used any of our builds. Put on one zero, their energies agreed within 0.13 meV per atom in nine of ten, but about one magnetic run in fifty ended in another state."}, "notes": ["A learned potential took the relaxation's first steps, and DFT finished it. No distortion of lower symmetry was looked for, except any that an order of spins or orbitals brings, so the crystal may be unstable against one.", "The values with spin–orbit coupling rest on a further run, with no atom moved. All the others leave it out.", "The hull is built from a list of measured and predicted phases of these elements, in the same method. Most of those were relaxed by a learned potential and then loosely by DFT, which in a few left the potential's cell as it was.", "The states at the Fermi level are averaged over about 0.1 eV.", "r²SCAN puts grey tin, the reference for Sn, about 0.1 eV per atom too far below white tin, the metal (against the real difference in Mehl et al., arXiv:2010.07168). So a metal's formation energy can be about 0.1 eV too high for each Sn atom, as our fit to measured intermetallics also finds, with a wide scatter. That changes its energy above the hull only where elemental Sn is a competing phase."], "structure": {"cell": {"a": 4.841, "c": 19.801}, "sites": [["Ba", "2b", 0, 0, 0.25], ["Sr", "2a", 0, 0, 0], ["In", "4f", "1/3", "2/3", 0.1472], ["Sn", "4f", "1/3", "2/3", 0.6051]], "relaxed_in": "r²SCAN", "before_relaxation": {"source": "a calculated one from the Open Quantum Materials Database", "space_group": "P6_3/mmc", "cell": {"a": 4.903, "c": 18.993}, "sites": [["Ba", "2b", 0, 0, 0.25], ["Sr", "2a", 0, 0, 0], ["In", "4f", "1/3", "2/3", 0.1491], ["Sn", "4f", "1/3", "2/3", 0.6036]]}}, "values": {"formation_energy_eV_per_atom": -0.654, "energy_above_hull_meV_per_atom": 30, "cohesive_energy_eV_per_atom": 3.18, "band_gap_eV": 0.0, "states_at_fermi_level_per_eV_per_atom": 0.29, "unenhanced_sommerfeld_coefficient_mJ_per_K2_per_mol_of_atoms": 0.67, "density_g_per_cm3": 5.72, "volume_Å3_per_atom": 33.48, "magnetic_order": "none", "formation_energy_with_spin_orbit_eV_per_atom": -0.657, "band_gap_with_spin_orbit_eV": 0.0, "states_at_fermi_level_with_spin_orbit_per_eV_per_atom": 0.29, "dimensions_of_bonding": 3, "is_polar": false, "nearest_neighbours_Å": {"In–Sn": 2.92, "Ba–In": 3.46, "Sr–Sn": 3.48}, "neighbours": {"Ba": "6 In at 3.46 Å and 6 Sn at 4.01 Å", "Sr": "6 Sn at 3.48 Å and 6 In at 4.04 Å", "In": "3 Sn at 2.92 Å, 3 Ba at 3.46 Å and 3 Sr at 4.04 Å", "Sn": "3 In at 2.92 Å, 3 Sr at 3.48 Å and 3 Ba at 4.01 Å"}, "lowest_mixture_of_other_formulas": [{"formula": "BaInSn", "space_group": "P6_3/mmc", "share_of_atoms": 0.5, "formation_energy_eV_per_atom": -0.702, "structure_is_from": "OQMD"}, {"formula": "SrInSn", "space_group": "P6_3/mmc", "share_of_atoms": 0.5, "formation_energy_eV_per_atom": -0.633, "structure_is_by_analogy": true}], "energy_above_that_mixture_meV_per_atom": 14}, "notes_on_the_results": {"notes": ["The formation energy is relative to bcc Ba, fcc Sr (ferromagnetic in r²SCAN, unlike the real metal; the moments lower that metal by about 8 meV per Sr atom), tetragonal In and grey Sn.", "The crystal lies 30 meV per atom above another structure of this formula, one from OQMD in space group P6_3/mmc too but with its atoms arranged differently. That structure has a formation energy of −0.684 eV per atom and 33.1 Å³ per atom, and is listed with 12 atoms in its primitive cell. On its own mesh of k-points, that structure's gap is zero in r²SCAN.", "No moments survive from a start with parallel spins.", "Its electrons could fill whole bands, but these overlap the next by at least 0.78 eV."]}, "run_times": {"relaxation_and_ground_state": ["The learned potential PET-MAD, first guess at the structure, which DFT may not use (12 atoms): 12 s on 4 vCPUs (AMD EPYC).", "r²SCAN single point, 4 runs (12 atoms): from 12 s (128 k-points, light settings) to 19 s (50 k-points, spin-polarised) on 4 vCPUs (AMD EPYC), summing to 66 s.", "r²SCAN relaxation (12 atoms, 128 k-points, 6 steps): 13 s on 16 vCPUs (AMD EPYC).", "r²SCAN single point with band energies (12 atoms, 128 k-points, bands at 78 k-points): 18 s on 16 vCPUs (AMD EPYC).", "r²SCAN single point with density of states (12 atoms, 72 k-points, 576-point k-mesh for the density of states): 15 s on 16 vCPUs (AMD EPYC).", "r²SCAN+SOC single point with density of states (12 atoms, 72 k-points, 576-point k-mesh for the density of states): 31 s on 16 vCPUs (AMD EPYC).", "Together these used 26 vCPU-minutes."]}}